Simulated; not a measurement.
{"property": "capture of carriers at a defect's level", "host": "β-Ga₂O₃", "formula": "Ga2O3", "space_group": "C2/m", "defect": "Be on a site of Ga next to Sn on a site of Ga", "symbol": "Be_Ga–Sn_Ga", "level": "(+1/0)", "lies_on": "site 1 of Ga's 2 kinds (4 O at a mean 1.84 Å in the crystal) and site 2 of Ga's 2 kinds (6 O at a mean 2.00 Å in the crystal)", "series": ["Capture at the levels of Be_Ga–Sn_Ga in β-Ga₂O₃", "Capture at the (+1/0) level of Be_Ga in β-Ga₂O₃, alone and with a neighbouring defect", "Capture at the (+1/0) level of Sn_Ga in β-Ga₂O₃, alone and with a neighbouring defect"], "method": "Every value is calculated by DFT, and not measured, in our plane-wave PAW DFT code. Each is under its method's name: the screened hybrid HSE06; DD-r²SCAN, which is r²SCAN with a share of 1/ε∞ = 0.265 of unscreened exact exchange; the middle-range hybrid HISS; or plain r²SCAN, whose gap is too narrow. The cell has 170 sites, on r²SCAN's lattice, with one mean-value k-point and smooth cutoffs centred on 510 eV (HSE06 and HISS) and 540 eV (DD-r²SCAN and r²SCAN). Each charge's start came from a search of many sites, shapes and spins in r²SCAN and HSE06, on an earlier build. HSE06 relaxed those starts. To find two states that a downhill path joins, one charge's structure is then given the other charge and relaxed. Each method relaxed both states at those spins, and followed each along the line through the minima, with closed shells kept unpolarised. Lower electronic states were searched for at both minima's structures, and not at the other points. The points take a looser SCF tolerance than the default, which moved a test's energy by under 0.2 meV. Where the carrier leaves its orbital on the defect, the difference of the two curves is extended as a straight line. Levels have Kumagai and Oba's correction (Phys. Rev. B 89, 195205), and count from that method's own band edges. The ions beyond the cell are added, as a second vibration that a point charge displaces, to the relaxation energies, Huang–Rhys factors, light, barriers and cross-sections. Cross-sections follow Alkauskas, Yan and Van de Walle (Phys. Rev. B 90, 075202), on each method's anharmonic curves. All take HSE06's electron–phonon coupling with the bands within 26 meV of the edge, uncorrected for the cell's charge, and a point charge's Sommerfeld factor at HSE06's harmonic mean mass. That analysis is by our own code. There is no spin–orbit coupling, dispersion term, vibrational entropy or narrowing of the gap by vibrations.", "lab_check": {"result": "This kind missed most of the marks that were set before it was compared with measurements. Only its levels passed. The figures are HSE06's, mostly for Si, Ge and GaN, and no gate oxide or silicon nitride was checked.", "levels": "Passed in HSE06 and DD-r²SCAN, and missed in the other two. 55 of 57 were found, and missed by 0.13 eV on average (10% of the gap), and by up to 0.67. DD-r²SCAN's missed by 0.13, HISS's by 0.18 and r²SCAN's by 0.28. Differences within a host missed by 0.14 eV, which is 90% of their mean size, though those over 0.2 eV had the right sign in 93% of pairs. The only three in oxides (Ga₂O₃ and ZnO) were all about 0.4 eV too shallow (34 to 71% of their depth). HSE06's gaps of GaN and AlN are 8% too narrow, and the other hybrids' 5 to 16% too wide. Oxides' gaps may be further off.", "relaxation_energies": "Missed. 20 were too large by 0.17 eV on average (53% of the measured mean), as an offset and not a factor, and the other hybrids' were larger still. In GaN about 0.07 eV of that comes from how the measured ones are defined. Changes within a host were good to 28%, and those over 0.1 eV had the right sign in 96% of pairs. Ten phonon energies were 37% too low, largely as they leave out the ions beyond the cell.", "light": "Missed. All 16 energies were too low, by 0.45 eV on average (17%; DD-r²SCAN's missed by 12% and HISS's by 11%) and by up to 1.3 in ZnO, though changes over 0.2 eV within a host all had the right sign. Ten widths in GaN were within 11% on average, but their order was unreliable.", "cross_sections": "Missed badly. 30 of 44 got a value. The 16 that release under three times their relaxation energy were off by a median factor of 10, and by up to 10⁵. The other 14 were off by a median factor of about 6,000, and by up to 10¹⁰ or more, nearly all too low, as were all 7 at attractive centres.", "barriers": "Missed. The cross-sections' own had a value for only 11, which missed by 0.02 eV on average, or as much as their size. Of the 16 classical barriers on the curves, 8 were under 0.1 eV, and the rest were 0.12 to 2.3 eV. So a high barrier or a small cross-section here doesn't show that the real capture is slow."}, "known_error": "A random sample, of 69 levels of 25 defects, was repeated in HSE06 in a cell about twice as large, at one k-point. In gaps over 2 eV the levels moved by 0.3% of the gap on average, the relaxation energies by 1.5% of their mean and the barriers by 5% of theirs. In narrower gaps those were 1.3%, 7% and 27%, the last mostly in a few cases. Cross-sections typically moved under twofold, but at worst by over 10⁵ (in Ge). By the later, fuller set of those repeats, about one in nine distances between the minima, and one in seven Huang–Rhys factors, moved by 10% or more. Searching 26 crossings in all coordinates changed their barriers by about 20% of their mean, and lowered 5 by over 0.1 eV. In a small cell, VASP's HSE06 repeated 172 sums of the two relaxation energies to 0.3% of their mean in the wider gaps, and to 0.5% in the narrower. In one more it ended in another electronic state, and was 55% higher. A barrier that rests on an extended curve is rough. Searching 61 defects again, with three times the random moves, found a lower state at 7 of their 183 stable charges (4%).", "definitions": "Q is the mass-weighted distance along the straight line from the higher charge's minimum (x = 0) to the lower's (x = 1). A charge's relaxation energy is its energy at the other's structure above its own minimum. Its phonon energy is from the cell's curvature along Q about that minimum, and its Huang–Rhys factor counts the phonons in its relaxation. A barrier on the curves is the least classical energy at which the two states meet, with the carrier at its band's edge. Tunnelling or a crossing off the line can make a real activation energy far lower, and a repulsive centre's field adds to it. Marcus's is (released − λ)²/4λ, for the mean relaxation energy λ, where the two are within twofold. A capture is inverted if it releases more than the final charge's relaxation energy. Light's energies are vertical ones, between the level and that band's edge. They're given where they lie in the gap and both charges keep the carrier on the defect, and don't show that it glows. A width is at half height, for a Gaussian. It takes one vibration along the line for all those in the cell, and so is narrower than they would give wherever soft and stiff ones both take part. A cross-section is for direct capture by many phonons alone, into one final structure, and is the coefficient over √(3kT/m), with the density-of-states mass. It leaves out capture through excited or hydrogen-like states, other vibrations, Auger capture and light, so a real one can be far larger. The carrier is taken to be in its band, though many oxides trap holes by themselves. A host's atom between the sites, with an empty site beside it, has sometimes just swung aside by about 1 Å, with its bonds whole. A small v is a vacancy.", "notes_with_values_in_HSE06_unless_they_name_another_method": ["In this host HSE06 traps a hole with no defect, about 0.24 eV from its band's edge. So a defect binds one only by as much as its level is deeper than that.", "Some of these results are doubtful; see the notes after them."], "band_gap_eV": {"HSE06": 4.21, "DD-r²SCAN": 5.54, "HISS": 5.39, "r²SCAN": 3.02}, "level_above_valence_band_eV": {"HSE06": 0.83, "DD-r²SCAN": 1.66, "HISS": 1.51, "r²SCAN": 0.04}, "distance_between_the_minima_u½Å": {"HSE06": 2.65, "DD-r²SCAN": 2.85, "HISS": 2.92, "r²SCAN": 2.05}, "longest_move_of_an_atom_Å": {"HSE06": 0.35, "DD-r²SCAN": 0.52, "HISS": 0.48, "r²SCAN": 0.25}, "part_of_each_relaxation_energy_from_ions_beyond_the_cell_eV": 0.3, "states": [{"charge": 1, "net_spin_μB": 1, "structure_in_HSE06": "One Be lies 0.30 Å from a 4-fold site of Ga, with 4 O at 1.59 to 1.96 Å. One Sn lies on a 6-fold site of Ga, with 6 O at 2.02 to 2.09 Å. Those two atoms are 3.31 Å apart.", "relaxation_is_a_rough_one_from_an_extended_curve_in": "HSE06 and r²SCAN", "relaxation_energy_eV": {"HSE06": 1.29, "DD-r²SCAN": 1.61, "HISS": 1.8, "r²SCAN": 0.67}, "phonon_energy_meV": {"HSE06": 38, "DD-r²SCAN": 44, "HISS": 42, "r²SCAN": 31}, "Huang_Rhys_factor": {"HSE06": 30.0, "DD-r²SCAN": 33.0, "HISS": 40.0, "r²SCAN": 16.0}}, {"charge": 0, "net_spin_μB": 0, "structure_in_HSE06": "One Be lies on a 4-fold site of Ga, with 4 O at 1.62 to 1.95 Å. One Sn lies on a 6-fold site of Ga, with 6 O at 2.01 to 2.11 Å. Those two atoms are 3.40 Å apart.", "relaxation_energy_eV": {"HSE06": 1.6, "DD-r²SCAN": 1.77, "HISS": 1.82, "r²SCAN": 1.16}, "phonon_energy_meV": {"HSE06": 44, "DD-r²SCAN": 48, "HISS": 46, "r²SCAN": 44}, "Huang_Rhys_factor": {"HSE06": 34.0, "DD-r²SCAN": 34.0, "HISS": 37.0, "r²SCAN": 24.0}}], "electron_capture": {"reaction": "Be_Ga–Sn_Ga(+1) + e⁻ → Be_Ga–Sn_Ga(0)", "centre": "attractive", "energy_released_eV": {"HSE06": 3.38, "DD-r²SCAN": 3.88, "HISS": 3.88, "r²SCAN": 2.99}, "Marcus's_barrier_eV": {"HSE06": 0.64, "DD-r²SCAN": 0.71, "HISS": 0.59, "r²SCAN": 1.17}, "emitted_light_eV": {"HSE06": 1.77, "DD-r²SCAN": 2.11, "HISS": 2.06, "r²SCAN": 1.82}, "its_width_at_0_K_eV": {"HSE06": 0.62, "DD-r²SCAN": 0.61, "HISS": 0.62, "r²SCAN": 0.61}, "absorbed_light_that_frees_the_carrier_eV": {"DD-r²SCAN": 5.49}, "doubts_on_the_cross_section": "An attractive centre often captures much faster through its hydrogen-like states.", "direct_multiphonon_cross_section_at_300_K_cm²": {"HSE06": 3.8e-21, "DD-r²SCAN": 3.1e-24, "HISS": 2.1e-23, "r²SCAN": 2.2e-21}, "its_range_among_the_hybrids_in_decades": 3.1, "in_HSE06": {"coupling_eV_per_u½Å": 0.02, "coupling_taken_at": "Be_Ga–Sn_Ga(+1)", "Sommerfeld_factor_at_300_K": 7.7, "coefficient_at_300_K_cm³_per_s": 8.6e-14, "cross_section_cm²": {"150 K": 5.9e-22, "450 K": 3e-20}, "its_activation_energy_near_300_K_eV": 0.11}}, "hole_capture": {"reaction": "Be_Ga–Sn_Ga(0) + h⁺ → Be_Ga–Sn_Ga(+1)", "centre": "neutral", "energy_released_eV": {"HSE06": 0.83, "DD-r²SCAN": 1.66, "HISS": 1.51, "r²SCAN": 0.04}, "barrier_rests_on_an_extended_curve_in": "HSE06, DD-r²SCAN and r²SCAN", "barrier_on_the_curves_eV": {"HSE06": 0.06, "DD-r²SCAN": 0.0, "HISS": 0.02}, "Marcus's_barrier_eV": {"HSE06": 0.07, "DD-r²SCAN": 0.0, "HISS": 0.01, "r²SCAN": 0.21}, "emitted_light_eV": {"DD-r²SCAN": 0.05}, "absorbed_light_that_frees_the_carrier_eV": {"HSE06": 2.43, "DD-r²SCAN": 3.43, "HISS": 3.33, "r²SCAN": 1.2}, "doubts_on_the_cross_section": "A value over 1.1e-14 cm² passes what s-wave scattering allows at 300 K, so it only shows that the capture is very fast.", "direct_multiphonon_cross_section_at_300_K_cm²": {"HSE06": 1.1e-14, "DD-r²SCAN": 6.8e-14, "HISS": 4.2e-14, "r²SCAN": 9.7e-17}, "its_range_among_the_hybrids_in_decades": 0.8, "in_HSE06": {"coupling_eV_per_u½Å": 0.049, "coupling_taken_at": "Be_Ga–Sn_Ga(+1)", "Sommerfeld_factor_at_300_K": 1.0, "coefficient_at_300_K_cm³_per_s": 6.4e-08, "cross_section_cm²": {"150 K": 1.1e-14, "450 K": 1.1e-14}, "its_activation_energy_near_300_K_eV": 0.0}}, "agreement_between_methods": {"the_level_lies": {"in the gap's lower half": "HSE06, DD-r²SCAN, HISS and r²SCAN"}, "the_lower_barrier_on_the_curves_is": {"the hole's": "HSE06, DD-r²SCAN, HISS and r²SCAN"}, "the_electron's_capture_is": {"inverted": "HSE06, DD-r²SCAN, HISS and r²SCAN"}, "the_hole's_capture_is": {"not inverted": "HSE06, HISS and r²SCAN", "inverted": "DD-r²SCAN"}, "range_of_λ_among_the_hybrids_as_percent_of_its_mean": 22}, "atoms_in_HSE06": {"orbital_that_takes_the_carrier": "By Löwdin's projections at x = 0.5 and one k-point, which can make like atoms differ, it has 76% on O4 (mostly p), and 2% on the half of the atoms that is furthest from the defect.", "bonds_and_near_distances_that_change_most_Å_from_+1_to_0": ["O4–Be1 1.955 → 1.648", "O3–Be1 1.669 → 1.950", "Ga2–O4 2.096 → 1.922", "O4–Ga1 2.095 → 1.921", "Ga1–O11 2.019 → 2.187", "Ga2–O12 2.017 → 2.184"], "columns": "atom | place at x = 0, in Å from the defect's middle | move to x = 1, in Å | moments at x = 0 and 1, in μB | Bader charges likewise", "nearest_atoms": ["Be1 | 1.65 0.00 -0.17 | 0.04 0.00 -0.35 | 0.01 0.00 | 1.76 1.76", "Sn1 | -1.65 0.00 0.17 | 0.01 0.00 -0.02 | 0.00 0.00 | 2.61 2.60", "O1 | 2.46 -1.36 -0.15 | 0.02 -0.01 -0.03 | 0.02 0.00 | -1.44 -1.44", "O2 | 2.46 1.36 -0.15 | 0.02 0.01 -0.04 | 0.02 0.00 | -1.44 -1.44", "O3 | 0.31 0.00 0.82 | -0.03 0.00 0.00 | 0.00 0.00 | -1.45 -1.39", "O4 | 1.16 0.00 -2.06 | -0.02 0.00 -0.01 | 0.86 0.00 | -0.81 -1.46", "O5 | -1.35 -1.58 -1.05 | -0.04 -0.02 0.00 | 0.01 0.00 | -1.33 -1.33", "O6 | -1.35 1.58 -1.05 | -0.04 0.02 0.00 | 0.01 0.00 | -1.33 -1.33", "O7 | -3.65 0.00 -0.19 | 0.00 0.00 0.00 | 0.00 0.00 | -1.34 -1.34", "O8 | -1.86 1.53 1.59 | -0.01 0.01 -0.01 | 0.00 0.00 | -1.34 -1.35", "O9 | -1.86 -1.53 1.59 | -0.01 -0.01 -0.01 | 0.00 0.00 | -1.34 -1.35", "O10 | 4.82 0.00 -0.99 | 0.01 0.00 -0.01 | 0.00 0.00 | -1.33 -1.34", "Ga1 | 1.43 1.57 -3.42 | -0.03 -0.10 0.14 | 0.01 0.00 | 2.05 2.04", "Ga2 | 1.43 -1.57 -3.42 | -0.03 0.10 0.14 | 0.01 0.00 | 2.05 2.04", "O11 | 1.57 3.04 -4.80 | 0.00 0.01 0.02 | 0.00 0.00 | -1.35 -1.34", "O12 | 1.57 -3.04 -4.80 | -0.01 -0.01 0.02 | 0.00 0.00 | -1.35 -1.34"]}, "curves_in_HSE06": {"columns": "x | Q in u½Å | the cell's energy in eV above its own minimum, of Be_Ga–Sn_Ga(+1) | of Be_Ga–Sn_Ga(0). Brackets mark a point that the curve leaves out, as one charge's electrons are changing their state there or before it, and a dash one that wasn't obtained.", "points": ["-1.34 | -3.55 | 2.620 | 6.674", "-1.01 | -2.68 | 1.419 | 4.926", "-0.68 | -1.80 | 0.617 | 3.477", "-0.35 | -0.92 | 0.152 | 2.278", "0.00 | 0.00 | 0.000 | 1.307", "0.25 | 0.66 | 0.074 | 0.764", "0.50 | 1.32 | 0.285 | 0.355", "0.75 | 1.98 | 0.592 | 0.094", "1.00 | 2.65 | (0.835) | 0.000", "1.31 | 3.47 | (1.075) | 0.166", "1.58 | 4.18 | – | 0.629", "1.84 | 4.88 | – | 1.431", "2.10 | 5.55 | – | 2.635"]}, "host_crystal": {"primitive_cell_Å": ["0.0000 3.0398 0.0000", "-1.3888 0.0000 5.6410", "6.1283 -1.5199 0.0022"], "supercell_matrix": [[-2, -2, -1], [-4, 1, 0], [1, -1, -2]], "nearest_image_Å": 12.6, "means_over_directions_in_r²SCAN": {"optical_permittivity": 3.78, "static_permittivity": 11.0, "mean_longitudinal_optical_phonon_meV": 80}, "masses_of_one_band_and_valley_in_HSE06": {"electron": {"density_of_states": 0.27, "harmonic_mean": 0.27}, "hole": {"density_of_states": 3.7, "harmonic_mean": 3.6}}}, "notes_on_the_results": {"notes_with_values_in_HSE06_unless_they_name_another_method": ["In DD-r²SCAN the carrier changes its orbital on the defect between the minima. The curves keep to one orbital, so barriers beyond that change are less sure."]}, "run_times": ["HSE06 relaxation and search for lower electronic states in our DFT code, 3 runs (170 atoms): 21 to 29 s each on one H100.", "HSE06 in our DFT code: both charges' relaxations, the points of both curves, and the searches for lower electronic states (170 atoms): 203 s on one H100.", "HSE06 relaxation of the perfect supercell, and band edges in the primitive cell, in our DFT code (170 atoms): 19 s on one H200.", "HSE06 electron–phonon couplings with the band edges in our DFT code (170 atoms): 179 s on one H100.", "DD-r²SCAN in our DFT code: both charges' relaxations, the points of both curves, and the searches for lower electronic states (170 atoms): 332 s on one H100.", "DD-r²SCAN relaxation of the perfect supercell, and band edges in the primitive cell, in our DFT code (170 atoms): 17 s on one H200.", "HISS in our DFT code: both charges' relaxations, the points of both curves, and the searches for lower electronic states (170 atoms): 317 s on one H100.", "HISS relaxation of the perfect supercell, and band edges in the primitive cell, in our DFT code (170 atoms): 51 s on one H200.", "r²SCAN in our DFT code: both charges' relaxations, the points of both curves, and the searches for lower electronic states (170 atoms): 1,170 s on 32 vCPUs (AMD EPYC 9755).", "r²SCAN relaxation of the perfect supercell, and band edges in the primitive cell, in our DFT code (170 atoms): 20 s on 32 vCPUs (AMD EPYC)."]}